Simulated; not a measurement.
{"formula": "SrPt3P", "space_group": "Cmcm", "property": "optical response and colour of a metal", "method": {"name": "r²SCAN", "program": "dft", "known_error": "In our tests on 21 metals, its reflectance near 633 nm missed the measured one by 4 percentage points in the median, but by 19 to 28 in copper, TiN and AuAl₂, and in an earlier test by 38 in VN."}, "notes": ["The spectrum is that of independent particles, without local fields or spin–orbit coupling. The free electrons' damping isn't calculated, but taken as 0.1 eV. The transitions between bands are smeared by 0.1 eV, and their lifetimes, which would smooth peaks and dips, are left out.", "A reflectance is a flat surface's at normal incidence, and the colour is that of its mirror reflection in daylight. They and ε are means over polarisations. The film is free-standing and has that mean ε, and the sunlight is AM1.5G. The sphere is far smaller than the wavelength, and a value for a range is a mean over photon energy.", "The lowest plasmon is taken as the first energy at which ε₁ rises through zero with an ε₂ under 2, or under 5 if that zero is sharp. The strongest peak of energy loss can lie far higher. Over 8 eV ε₁ often grazes zero, so the plasmon can be many eV wide, and another zero could have counted. Its energy hasn't been tested against measurement."], "structure": {"cell": {"a": 5.721, "b": 10.698, "c": 6.012}, "sites": [["Sr", "4c", 0, 0.2471, 0.25], ["Pt", "4c", 0, 0.6837, 0.25], ["Pt", "8e", 0.2534, 0, 0], ["P", "4c", 0, 0.8932, 0.25]], "relaxed_in": "r²SCAN", "starting_structure": "a calculated one from the Alexandria database"}, "values": {"unscreened_plasma_energy_of_free_electrons_eV": 3.59, "least_unscreened_plasma_energy_over_polarisations_eV": 2.66, "polarisation_of_plasmon_and_onset": "along b", "lowest_plasmon_eV": 13.73, "interband_onset_eV": null, "reflectance_percent": {"450 nm": 50, "550 nm": 51, "633 nm": 50, "650 nm": 50}, "permittivity_at_633_nm": {"ε1": 6.2, "ε2": 20}, "interband_ε2": {"0.5 eV": 24, "0.75 eV": 23, "1 eV": 24, "1.25 eV": 23, "1.5 eV": 18, "2 eV": 20, "3 eV": 12, "5 eV": 6.0}, "colour_CIELAB": {"L*": 77, "a*": -1, "b*": 1, "C*": 2}, "sunlight_absorbed_by_an_opaque_piece_percent": 48, "daylight_through_a_10_nm_film_percent": 23, "width_of_hyperbolic_range_eV": 0.0, "absorption_of_a_small_sphere_in_water_um2_per_um3": {"400 to 700 nm": 16, "700 to 1350 nm": 5.4}, "mean_interband_ε2_from_800_to_2500_nm": 23}, "ground_state": {"method": "r²SCAN", "program": "dft", "energy_above_hull_meV_per_atom": 33, "magnetic_order": "none"}, "notes_on_the_results": {"notes": ["The free electrons' plasma energy is 3.59 eV (2.7 along a, 4.5 along b and 3.4 along c). The plasmon is given for light polarised along b, where the crystal conducts best. That polarisation's ε₁ first rises through zero at 0.94 eV, but with an ε₂ of 24 that is too damped to count as a plasmon. The lowest zero that is sharp, or has little loss, is the plasmon at 13.73 eV.", "For light polarised along b, the ε₂ of the transitions between bands is already over 1 at 0.3 eV, the lowest energy that is looked at, so no onset is given. A clear window, in which it stays under 1 just above the plasmon, is looked for only where the plasmon lies under 5 eV.", "At 633 nm, depending on the polarisation, it reflects 50% along a, 52% along b and 48% along c, a contrast of 4 points.", "The absorption of a small sphere of it in water has no strong, clear peak between 0.5 and 5 eV, but rises to 65 μm² per μm³ by 5 eV. The sphere's plasmon needs ε₁ near −3.5 and a small ε₂.", "From 4.10 eV to 6.10 eV, ε₁ is negative for one polarisation and positive for another, and that is the widest of several such stretches. But to count as hyperbolic it has to be larger in size than ε₂ in both, and no such range is 0.05 eV wide. Within that stretch it comes nearest at 4.68 eV, where ε is −0.86 + 7.5i along a, 0.60 + 5.2i along b and −0.70 + 7.1i along c.", "The remaining notes are on the crystal's structure and ground state.", "The crystal lies 33 meV per atom above another structure of this formula, one from our own calculations in space group P4/nmm."]}, "run_times": {"this_property": ["r²SCAN single point with independent-particle optics (10 atoms, 320 k-points, 80-point k-mesh for the optics, 164 bands, k·p interpolation between the k-points): 3.5 min on 4 vCPUs (Intel Xeon)."]}}